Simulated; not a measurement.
{"formula": "Tl2GeTeO6", "space_group": "R3", "property": "relaxed structure and formation energy", "method": {"name": "r²SCAN+rVV10", "program": "our DFT code", "known_error": "On layered crystals in our tests, it missed measured formation enthalpies by 0.08 eV per atom and volumes by 1.9% on average. Its competing phases and elements may have used any of our builds. Put on one zero, their energies agreed within 0.13 meV per atom in nine of ten, but about one magnetic run in fifty ended in another state."}, "notes": ["The values with spin–orbit coupling rest on a further run, with no atom moved. All the others leave it out. In our tests on six compounds, our DFT code and VASP differed by 0.01 eV per atom on average in the coupling's effect on the formation energy.", "The hull is built from a list of measured and predicted phases of these elements, in the same method. Most of those were relaxed by a learned potential and then loosely by DFT, which in a few left the potential's cell as it was.", "Without spin–orbit coupling, which lowers free atoms of Tl, Pb, Bi and Po, the cohesive energy is too high.", "A label such as Tl1 counts that element's sites, in the structure's order.", "The gap in r²SCAN+rVV10 is typically 20 to 30% too narrow, by our tests.", "With spin–orbit coupling a gap in r²SCAN+rVV10 is usually too narrow, so it needn't be nearer the real one than the gap without."], "structure": {"cell": {"a": 5.097, "c": 21.817}, "sites": [["Tl", "3a", 0, 0, 0], ["Tl", "3a", 0, 0, 0.2436], ["Ge", "3a", 0, 0, 0.4551], ["Te", "3a", 0, 0, 0.7884], ["O", "9b", 0.0045, 0.6209, 0.1709], ["O", "9b", 0.0044, 0.3836, 0.0725]], "relaxed_in": "r²SCAN+rVV10", "before_relaxation": {"source": "a calculated one, made by putting other elements into a structure from the Materials Project or the Crystallography Open Database and relaxing it with the learned potential PET-OMat", "space_group": "R3", "cell": {"a": 5.204, "c": 22.397}, "sites": [["Tl", "3a", 0, 0, 0], ["Tl", "3a", 0, 0, 0.2387], ["Ge", "3a", 0, 0, 0.4529], ["Te", "3a", 0, 0, 0.786], ["O", "9b", 0.0034, 0.6152, 0.1685], ["O", "9b", 0.0039, 0.3877, 0.0704]]}}, "values": {"formation_energy_eV_per_atom": -1.329, "energy_above_hull_meV_per_atom": 0, "cohesive_energy_eV_per_atom": 4.17, "band_gap_eV": 2.68, "gap_is_direct": true, "least_direct_gap_eV": 2.68, "density_g_per_cm3": 7.15, "volume_Å3_per_atom": 16.36, "magnetic_order": "none", "formation_energy_with_spin_orbit_eV_per_atom": -1.291, "band_gap_with_spin_orbit_eV": 2.55, "least_direct_gap_with_spin_orbit_eV": 2.58, "dimensions_of_bonding": 2, "is_polar": true, "nearest_neighbours_Å": {"Ge–O": 1.9, "Te–O": 1.93, "Tl–O": 2.51}, "neighbours": {"Tl1": "3 O at 2.51 Å [TlO₃ trigonal pyramid]", "Tl2": "3 O at 2.51 Å [TlO₃ trigonal pyramid]", "Ge": "6 O at 1.90 Å [GeO₆ octahedron, angles 81 to 98°]", "Te": "6 O at 1.93 Å [TeO₆ octahedron, angles 79 to 98°]", "O1": "1 Ge at 1.90 Å, 1 Te at 1.93 Å (Ge–O–Te 100°) and 1 Tl at 2.51 Å", "O2": "1 Ge at 1.90 Å, 1 Te at 1.93 Å (Ge–O–Te 100°) and 1 Tl at 2.51 Å"}, "shortest_distances_of_other_pairs_Å": {"Tl–Tl": 3.53, "Tl–Ge": 3.96}, "lowest_mixture_of_other_formulas": [{"formula": "Tl2TeO4", "space_group": "C2/c", "share_of_atoms": 0.7, "formation_energy_eV_per_atom": -1.051, "structure_is_from": "our own calculations"}, {"formula": "GeO2", "space_group": "P4_2/mnm", "share_of_atoms": 0.3, "formation_energy_eV_per_atom": -1.903, "structure_is_from": "the Materials Project"}], "energy_above_that_mixture_meV_per_atom": -23}, "notes_on_the_results": {"notes": ["DFT reaches this structure both by itself and after a learned potential has taken the relaxation's first steps. No distortion of lower symmetry was looked for, except any that an order of spins or orbitals brings, so the crystal may be unstable against one.", "Through its 3 O, each Tl shares corners with 3 Ge and 3 Te. Through its 6 O, Ge shares edges with 3 Te, and corners with 6 Tl. Through its 6 O, Te shares edges with 3 Ge, and corners with 6 Tl.", "The strongest bonds, judged by their lengths, form layers, and the shortest contact between those is Tl–Tl at 3.53 Å.", "The formation energy is relative to hcp Tl, diamond Ge, trigonal Te and O₂ molecules.", "Another structure of this formula, one from OQMD in space group P-31c, is level with the crystal, and has nearly the same volume.", "No moments survive from a start with parallel spins.", "The band gap is direct, at Γ."]}, "run_times": {"relaxation_and_ground_state": ["Our DFT code, r²SCAN+rVV10 single point, 3 runs (10 atoms, 49 k-points): from 10 s to 17 s (spin-polarised) on 4 vCPUs (Intel Xeon), summing to 40 s.", "Our DFT code, r²SCAN+rVV10 relaxation, 4 runs (10 atoms): from 7 s (49 k-points, 6 steps) to 18 s (32 k-points, 7 steps) on 4 vCPUs, summing to 53 s.", "Our DFT code, r²SCAN+rVV10 relaxation (10 atoms, 81 k-points, 2 steps): 3 s on 16 vCPUs (AMD EPYC).", "Our DFT code, r²SCAN+rVV10 single point with band energies (10 atoms, 81 k-points, bands at 68 k-points): 3 s on one H100 GPU.", "Our DFT code, r²SCAN+rVV10 single point with band energies (10 atoms, 81 k-points, bands at 18 k-points): 7 s on 4 vCPUs (AMD EPYC 9R45).", "Our DFT code, r²SCAN+rVV10 single point with band energies (10 atoms, 81 k-points, bands at 15 k-points): 5 s on 16 vCPUs (AMD EPYC).", "Our DFT code, r²SCAN+rVV10+SOC single point with band energies (10 atoms, 49 k-points, bands at 10 k-points): 22 s on 4 vCPUs (Intel Xeon Platinum 8259CL).", "Our DFT code, r²SCAN+rVV10+SOC single point with band energies (10 atoms, 49 k-points, with a search for the band edges over many further k-points): 3 s on one H100 GPU.", "Together these used 10 vCPU-minutes and 6 s of an H100."]}}